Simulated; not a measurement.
{"formula": "CaY2Al2", "space_group": "P4/mbm", "property": "Bader charges", "method": {"name": "r²SCAN, with Bader's analysis of the density", "program": "our DFT code", "known_error": "In our tests on over 100 crystals, our DFT code's and VASP's mean charges of an element differed by 0.01 e in the median, and by about 0.3 e at most, in perchlorates, where our DFT code's match a calculation with all the electrons."}, "notes": ["A Bader charge is not an oxidation state: in a salt it's usually smaller, and in an alloy it also counts how the atoms share the space.", "Our own script averages the atoms' charges, and gives any maximum of the density on a bond between two like atoms of a non-metal or metalloid to those atoms.", "Electrons between the atoms, as in an electride, count as an atom's unless the density has a maximum there."], "caution": "The crystal's structure or ground state is in some doubt; see the notes after the results.", "structure": {"cell": {"a": 8.332, "c": 3.907}, "sites": [["Ca", "2a", 0, 0, 0], ["Y", "4h", 0.1764, 0.6764, 0.5], ["Al", "4g", 0.3839, 0.8839, 0]], "relaxed_in": "r²SCAN", "starting_structure": "a calculated one from the Alexandria database"}, "values": {"mean_charges_e": {"Ca": 1.13, "Y": 1.31, "Al": -1.88}, "mean_basin_volumes_Å3": {"Ca": 18.0, "Y": 21.0, "Al": 37.8}}, "ground_state": {"method": "r²SCAN", "program": "our DFT code", "energy_above_hull_meV_per_atom": 55, "magnetic_order": "ferromagnetic"}, "notes_on_the_results": {"notes": ["The remaining notes are on the crystal's structure and ground state.", "DFT often gives a metal weak moments that the real one lacks, so this one's may not be real."]}, "run_times": {"this_property": ["Our DFT code, r²SCAN single point with Bader charges (10 atoms, 448 k-points, spin-polarised): 29 s on 16 vCPUs (AMD EPYC)."]}}